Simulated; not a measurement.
{"formula": "Sc2MnFeSi2C", "space_group": "Cm", "property": "altermagnetism and spin splitting", "method": {"name": "r²SCAN", "program": "dft", "known_error": "Its classing of a given order agreed with a second analysis for all 137 antiferromagnets in our tests, so it is as sure as the calculated order and structure."}, "notes": ["These values belong to the calculated collinear order, which may well not be the real one, and another order would have others.", "The remaining notes are on the crystal's structure and ground state.", "r²SCAN puts the magnetic metals Cr, Fe and Co too low in energy beside many of their compounds, so one that has been made can seem unstable, most of all where that element is among its competing phases.", "r²SCAN can give a metal moments that are too large, or that the real one lacks, and can choose the wrong order."], "structure": {"cell": {"a": 10.338, "b": 3.587, "c": 6.615, "beta": 126.44}, "sites": [["Sc", "2a", 0, 0, 0], ["Sc", "2a", 0.1321, 0, 0.5691], ["Mn", "2a", 0.3628, 0, 0.1994], ["Fe", "2a", 0.7689, 0, 0.3704], ["Si", "2a", 0.4231, 0, 0.6117], ["Si", "2a", 0.7051, 0, 0.9545], ["C", "2a", 0.5659, 0, 0.2854]], "relaxed_in": "r²SCAN", "starting_structure": "a calculated one from the Open Quantum Materials Database"}, "values": {"is_altermagnet": false, "largest_spin_moment_within_a_sphere_μB": 1.83}, "ground_state": {"method": "r²SCAN", "program": "dft", "energy_above_hull_meV_per_atom": 5, "magnetic_order": "antiferromagnetic"}, "notes_on_the_results": {"notes": ["In the calculated order, spins are parallel out to 3.59 Å, and opposed in all of the Fe–Mn pairs at 3.64 Å and in all at 5.11 Å. The real crystal's pattern can be another.", "It isn't an altermagnet, since a translation takes one spin's atoms to the other's, which makes the two spins' bands the same at every k-point. None of the orders that were searched is one."]}}